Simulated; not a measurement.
{"formula": "Bi3CuO6", "space_group": "P2/m", "property": "orbital make-up of the electronic states", "method": {"name": "r²SCAN, with Löwdin's projections of the states", "program": "our DFT code", "known_error": "In our tests on 61 crystals, our DFT code and VASP agreed within 0.05 eV on a centre and 1 point on a share nine times in ten, but another choice of orbitals often changes a share by 10 to 60% of itself, and typically moves a centre by 0.1 eV, or by 0.3 for an early metal's d and 0.7 for a metal's p."}, "notes": ["Our DFT code projects the states on free atoms' orbitals, made orthogonal by Löwdin's method, and our own script averages over energy, so counts and shares are approximate.", "A shell's centre is the mean energy of the middle 80% of its filled states, over all its element's atoms, and its marks are the means around their 10% and 90% points. Its count includes its share of the bonds, so a formally empty shell has one too.", "What a shell has below the lowest energy that is counted, as in the 2s bands of N, O and F, is left out, so its count can be short.", "Energies are from the valence-band top, and states are counted down to −12 eV, or −17 for Bi 6s. A shell may have gaps between its marks, so its centre is a mean and needn't be a level. Weight in a distant band can pull a mark far out, and the centre too.", "The shares of the highest filled and the lowest empty state are means over any states that are degenerate with them. Those within 0.3 eV can differ, since a flatter band nearby can outweigh that state.", "The rest of the states lies in shells that aren't named, such as most elements' outer s, or in no orbital, as between the atoms. Most metals' empty p shells aren't projected on, so their neighbours' counts and shares take in part of that weight.", "These states are calculated without spin–orbit coupling, which would split Bi 6p.", "The remaining notes are on the crystal's structure and ground state.", "r²SCAN binds monovalent Cu in oxides too weakly against divalent Cu and the metal, by about 0.1 eV for each Cu atom in our test against measurement. So it makes Cu₂O unstable against CuO and Cu, though the real one is stable.", "The ground state's two gaps alone don't show whether spin–orbit coupling has inverted the bands.", "r²SCAN puts Cu's and Ag's filled d levels too high, so such a compound's gap is typically 0.8 to 1.5 eV too narrow, and can close."], "values": {"filled_shells": {"Bi 6s": {"electrons_per_atom": 1.8, "centre_eV": -8.42, "lower_mark_eV": -10.3, "upper_mark_eV": -0.9}, "Bi 6p": {"electrons_per_atom": 1.3, "centre_eV": -3.81, "lower_mark_eV": -5.5, "upper_mark_eV": -1.6}, "Cu 3d": {"electrons_per_atom": 9.0, "centre_eV": -3.37, "lower_mark_eV": -5.3, "upper_mark_eV": -1.5}, "O 2p": {"electrons_per_atom": 5.0, "centre_eV": -2.79, "lower_mark_eV": -5.7, "upper_mark_eV": -0.7}}, "shares_within_0.3_eV_of_the_valence_band_top_percent": {"O 2p": 73, "Bi 6s": 15, "Cu 3d": 7, "Bi 6p": 2, "the rest": 2}, "shares_within_0.3_eV_of_the_conduction_band_bottom_percent": {"O 2p": 52, "Cu 3d": 32, "Bi 6p": 6, "Bi 6s": 4, "the rest": 6}, "shares_of_the_highest_filled_state_percent": {"O 2p": 68, "Bi 6s": 20, "Cu 3d": 7, "Bi 6p": 1, "the rest": 3}, "shares_of_the_lowest_empty_state_percent": {"O 2p": 56, "Cu 3d": 29, "Bi 6s": 6, "Bi 6p": 4, "the rest": 5}}, "structure": {"cell": {"a": 3.979, "b": 5.561, "c": 6.758, "beta": 102.42}, "sites": [["Bi", "1a", 0, 0, 0], ["Bi", "2n", 0.3716, 0.5, 0.7267], ["Cu", "1c", 0, 0, 0.5], ["O", "2j", 0.5, 0.2643, 0], ["O", "4o", 0.0799, 0.233, 0.3221]], "relaxed_in": "r²SCAN", "starting_structure": "a calculated one, made by putting other elements into a structure from the Materials Project or the Crystallography Open Database and relaxing it with the learned potential PET-OMat"}, "ground_state": {"method": "r²SCAN", "program": "our DFT code", "energy_above_hull_meV_per_atom": 56, "magnetic_order": "none"}, "notes_on_the_results": {"notes": ["The remaining notes are on the crystal's structure and ground state.", "The crystal's relaxation began in space group P-1 with 10 atoms in the primitive cell, and ended within 0.03 Å of the higher symmetry of space group P2/m."]}, "run_times": {"this_property": ["Our DFT code, r²SCAN single point with density of states (10 atoms, 240 k-points, 1,260-point k-mesh for the density of states): 33 s on 16 vCPUs (Intel Xeon)."]}}